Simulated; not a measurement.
{"formula": "Ba3Bi2MnO9", "space_group": "P-3m1", "property": "magnetic moments under pressure", "method": {"name": "r²SCAN+U (U = 1.7 eV on Mn), from cells of slightly less and more volume with the shape and atoms relaxed, at 0 K", "program": "dft", "known_error": "In our tests of r²SCAN on three strongly magnetic metals, the net moment's fall with pressure was within 12% of the measured one in two of them, but three times too small in YFe₂, and in 29 crystals whose d ln m/d ln V was 1 or more, another meta-GGA found no magnetic order in half, and typically differed by a factor of two in the rest."}, "notes": ["The values leave out spin–orbit coupling.", "The remaining notes are on the crystal's structure and ground state.", "A non-collinear magnetic order, of which none was calculated, may be lower.", "r²SCAN+U can choose the wrong magnetic order, or give one to a crystal that really has none."], "caution": "The crystal's structure or ground state is in some doubt; see the notes after the results.", "structure": {"cell": {"a": 5.937, "c": 7.298}, "sites": [["Ba", "1a", 0, 0, 0], ["Ba", "2d", "1/3", "2/3", 0.3387], ["Bi", "2d", "1/3", "2/3", 0.8199], ["Mn", "1b", 0, 0, 0.5], ["O", "3e", 0.5, 0, 0], ["O", "6i", 0.1584, 0.8416, 0.6577]], "relaxed_in": "r²SCAN+U (U = 1.7 eV on Mn)", "starting_structure": "a calculated one from the Open Quantum Materials Database"}, "values": {"log_moment_slope_with_log_volume": 1.27, "hydrostatic_bulk_modulus_GPa": 128}, "ground_state": {"method": "r²SCAN+U", "program": "dft", "energy_above_hull_meV_per_atom": 41, "magnetic_order": "antiferromagnetic"}, "notes_on_the_results": {"notes": ["With 2% less and more volume (steps of 0.02 in ln V), and the shape and atoms relaxed, in the same magnetic order, the pressure changes by +2.72 and −2.40 GPa, which is a bulk modulus of 128 GPa. Each 1% of volume changes a by 0.33% and c by 0.33%.", "The integral of the spin density's size, which is 0.29 μB per atom, changes by −2.28% when squeezed and by +2.82% when stretched, so d ln m/d ln V is 1.27.", "The remaining notes are on the crystal's structure and ground state.", "In its magnetic order, a distortion strains the crystal by up to 0.3% and shifts atoms by up to 0.03 Å, which is averaged out in the structure that is given.", "The crystal comes out as a metal with its U, which suits insulators: a U favours moments, and an order of charges or orbitals that would open a gap can be missed."]}, "run_times": {"this_property": ["r²SCAN+U relaxation in a fixed cell, 9 runs (30 atoms, 225 k-points, spin-polarised): from 1.8 min (4 steps) to 3.8 min (5 steps) on 16 vCPUs, summing to 21 min."]}}